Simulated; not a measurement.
{"formula": "Nd2NF3", "space_group": "C2/m", "property": "refractive index and optical absorption", "method": {"name": "r²SCAN by independent particles, moved to HSE06's gap, without excitons, local fields, phonons or spin–orbit coupling", "program": "our DFT code", "known_error": "We have no test with 4f electrons held in the core, and in our tests on 54 other crystals with direct gaps over 1.2 eV, it missed the refractive index measured below the gap by 3% on average."}, "notes": ["The 4f electrons of Nd are held in the core, so every transition from or to them is missing, and the real crystal can absorb light below these onsets.", "The onsets rest on HSE06's gap, which is too narrow in such halides, and leave out excitons, which lower a real edge and so take back part of that error. In our tests on five, that gap lay from 1.5 eV under the measured edge of absorption to 0.3 above it.", "Coordinates of k are in the reciprocal axes of the conventional cell.", "The remaining notes are on the crystal's structure and ground state.", "Nd is calculated as trivalent, with its 4f electrons held in the core, so their moment and levels are left out. Its PAW file is pslibrary's, regenerated with an added f projector that was set by agreement with VASP.", "The gap in r²SCAN is usually too narrow, but the 4f levels that are left out, above all Pr's and Tb's, can really lie inside a wide gap, and make the real one narrower still."], "structure": {"cell": {"a": 13.596, "b": 4.001, "c": 6.988, "beta": 99.87}, "sites": [["Nd", "4i", 0.1073, 0, 0.3862], ["Nd", "4i", 0.3773, 0, 0.1449], ["N", "4i", 0.0658, 0, 0.6983], ["F", "4i", 0.1999, 0, 0.0936], ["F", "4i", 0.3132, 0, 0.4666], ["F", "4i", 0.431, 0, 0.8285]], "relaxed_in": "r²SCAN", "starting_structure": "a guess, made by putting other elements into another crystal's structure, and relaxing or resizing it with learned potentials"}, "values": {"refractive_index_at_long_wavelengths": 1.94, "electronic_permittivity": 3.75, "refractive_index_at_589_nm": 1.99, "refractive_index_at_589_nm_by_polarisation": {"at 33° from a": 1.93, "at 43° from c": 1.99, "along b": 2.03}, "birefringence_at_long_wavelengths": 0.08, "birefringence_at_589_nm": 0.093, "abbe_number": 27, "onset_of_direct_absorption_at_1_per_μm_eV": 4.69, "onset_above_band_gap_eV": 0.65, "onset_of_direct_absorption_at_10_per_μm_eV": 4.96, "direct_absorption_at_589_nm_per_μm": 0, "efficiency_of_an_ideal_solar_cell_0.5_μm_thick_by_direct_absorption_percent": 0.0}, "ground_state": {"method": "r²SCAN", "program": "our DFT code", "energy_above_hull_meV_per_atom": 0, "magnetic_order_without_4f_moments": "none"}, "notes_on_the_results": {"notes": ["Every transition is moved up by 0.78 eV, which makes the least direct gap 4.28 eV, as in HSE06. The band gap in HSE06 is 4.04 eV, and without phonons nothing is absorbed between the two.", "The transition across r²SCAN's least direct gap, at a point near k = (1, 0.4, 0), is weak: its Kane energy 2|p|²/m is 0.01 eV, as a mean over polarisations. The first transition at that point whose mean Kane energy is 1 eV or more lies 0.88 eV higher.", "Direct absorption that is under 1 per μm, but can still matter in a thick piece, begins at the least direct gap of 4.28 eV.", "Some polarisation reaches 1 per μm at 4.63 eV, and at 4.95 eV all of them do, a spread of 0.32 eV. The first polarisation lies at 26° from c and the last along b, 90° apart.", "Up to 11 eV, the mean ε₂, smoothed by 0.1 eV, has peaks of 3.2 at 5.2 eV, 5.1 at 6.2 eV and 3.6 at 10.3 eV."]}, "run_times": {"this_property": ["Our DFT code, HSE06 single point with band energies (12 atoms, 36 k-points, bands at 6 k-points): 91 s on 16 vCPUs (Intel Xeon).", "Our DFT code, r²SCAN single point with independent-particle optics, 2 runs (12 atoms, 96 k-points): 22 s (1 k-point for the optics, 43 empty bands) and 7.3 min (60 empty bands, k·p interpolation between the k-points) on 4 vCPUs (Intel Xeon).", "Together these used 55 vCPU-minutes."]}}